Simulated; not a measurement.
{"formula": "Nd2CuO4", "space_group": "I4/mmm", "property": "the optical frequencies, with the atoms that move in each", "method": {"name": "lattice dynamics at Γ, starting from the crystal as relaxed in RPBE", "program": "our DFT code", "run_in": "RPBE", "as_run": ["Our DFT code calculated the vibrations at Γ by perturbation theory in RPBE, for the relaxed crystal."], "in_general": "The harmonic frequencies at the zone centre of the primitive cell are calculated in the ground state's own method and magnetic order, for a metal or an insulator. They leave out the longitudinal shift, anharmonicity and the rest of the zone, so they can't show that a crystal is stable. Against 15 or more crystals' measurements, r²SCAN's and HSE06's highest frequency was typically 2 or 3% off, more if soft. Our DFT code gives the force constants, or VASP the forces on displaced atoms, from which our own scripts take them. The scripts impose the crystal's symmetry and the acoustic sum rule, and find the modes.", "caveats": ["Our PAW files hold the 4f electrons of Nd in the core, as those of a trivalent ion, so its 4f moments and levels are left out unless a method treats that shell by name."]}, "notes": ["Our DFT code calculated the vibrations at Γ by perturbation theory in RPBE, for the relaxed crystal."], "structure": {"cell": {"a": 4.016, "c": 12.504}, "sites": [["Nd", "4e", 0, 0, 0.3493], ["Cu", "2a", 0, 0, 0], ["O", "4c", 0, 0.5, 0], ["O", "4d", 0, 0.5, 0.25]], "relaxed_in": "RPBE", "starting_structure": "a measured one from the Crystallography Open Database"}, "values": {"lowest_optical_vibration_at_Γ_in_cm⁻¹": 96, "highest_vibration_at_Γ_without_the_longitudinal_shift_in_cm⁻¹": 477}, "notes_on_the_results": {"notes": ["Optical vibrations at Γ in cm⁻¹, each with the element that has the largest share of its kinetic energy: 96 (×2, 46% Cu), 112 (×2, 100% Nd), 115 (76% Cu), 213 (100% Nd), 218 (100% O), 221 (85% O), 238 (×2, 74% O), 321 (100% O), 326 (×2, 89% O), 443 (×2, 90% O), 474 (97% O), 477 (×2, 100% O).", "Each element's frequency in cm⁻¹, if one of its atoms moved in every primitive cell, all in step, with the other atoms held, as a root mean square over sites and directions: Nd 134, Cu 180 and O 353. The root mean square of all the frequencies at Γ, with the three acoustic ones as zero, is 285 cm⁻¹."]}, "run_times": {"this_calculation": ["Our DFT code, RPBE DFPT Γ-point phonons with their ground state (7 atoms, 864 k-points): 1.7 min on 16 vCPUs (Intel Xeon)."]}}